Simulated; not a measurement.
{"what": "The passage of one HF molecule from the gas through monolayer h-BN with a 16-atom hole (four rings, fused as in pyrene) whose 10 rim atoms each carry one H.", "series": ["Gases through monolayer h-BN with a 16-atom hole (four rings, fused as in pyrene) whose 10 rim atoms each carry one H (the gas changes)", "HF through openings in monolayer h-BN (the opening changes)", "HF through sheets with a 16-atom hole (four rings, fused as in pyrene) whose 10 rim atoms each carry one H (the sheet changes)"], "method": "Plane-wave PAW DFT in VASP 6.6.1, with Gaussian smearing of 0.01 eV, and a correction of the energy for the cell's dipole. Structures, and every value that names no other method, are from r²SCAN+rVV10 on Γ alone, at its own lattice constant. Structures, paths and vibrations are on quicker settings (450 eV, coarser grids and softer datasets), and the values under energies are single points at 500 eV. At each minimum and top the next lower total moment was tried too. So was the next higher, if the free guest and the empty sheet have that much, if moments were opposed, or if the gap for turning a spin was under 1.2 eV. Where a low-lying state had two or more unpaired electrons on separate atoms, one start with those opposed was tried as well. The values of HSE06+D3(BJ), rev-vdW-DF2, RPBE+D3(0) are single points at those structures, from r²SCAN+rVV10's lowest spin state and any of another total within 0.4 eV, and not their own minima or saddles. D3 is added by the library dftd3, with no three-body term. The periodic cell is neutral, with one guest, and the sheet free-standing, with no substrate or field. Spin is collinear, with no spin–orbit coupling. Energies are static, with no zero-point or thermal terms, except where they say so.", "search": "The learned potential PET-MAD-S 1.6 proposed the structures. It relaxed the gas from 36 random places and turns within the sheet, each at a fixed height and within 4.2 Å of the defect's middle, and from ten above it. From 2 of the lowest of those in which the gas and the sheet stayed whole, it pulled the gas out to both sides, which gave 2 whole ways through. r²SCAN+rVV10 followed the lowest 2 unlike ones from end to end, by our own optimiser: each image was relaxed across the path, with a spring to its proposed place, and the saddles of any highest humps were then converged with no spring. A saddle's order was tested only in the gas's own vibrations. Minima were relaxed in r²SCAN+rVV10 with every atom free and the cell fixed. No way was tried on which the gas comes out in pieces or changes atoms with the sheet, and reactions weren't searched for, so a lower route or minimum may exist.", "lab_check": "This kind missed four of its five marks against measurements, in r²SCAN+rVV10, one of them only for want of two rates. The barriers out of bilayer silica's cage for Ar, Kr and Xe are 1% under, 11% over and 22% over those that we infer from release temperatures on Ru (Zhong et al., Adv. Funct. Mater. 29, 1806583), so their rise from Ar to Xe is 57% too steep. Ten wells on graphene are 19% deeper in all than values scaled from graphite's, and neon's twice as deep. Three wells' heights are within 4%. Of twelve measured limits on rates through perfect sheets, ten are met, and for two we have no rate. We found no measured barrier for a known vacancy, boundary or hole, so those are unchecked.", "known_errors": "The search can miss a lower path or minimum. Eight random cases were searched again, harder and from another seed: seven gave the same within 2 meV, and one a top 16% higher. In cells 1.8 times as large, three cases on graphene and h-BN had tops and wells within 7%. The other functionals are at the main one's lattice constant, so part of their spread is strain. In graphene and h-BN, RPBE gains about 0.8 eV for each Å by which the sheet's bonds lengthen in all, which can be most of a low barrier, and rev-vdW-DF2 a third of that. On the chalcogenides that turns the relaxations' noise into up to 0.01 eV, or all of helium's well. ", "definitions": "Energies count from the free, relaxed gas and the empty sheet, unless they say otherwise. The path runs from above the sheet to below it. A height is that of the gas's centre of mass over the sheet's middle plane, as that lies about the opening. A well is a minimum in which the gas is whole, and none of its atoms lies within 1.2 times their covalent radii's sum of one of the sheet's. A minimum that fails that test counts as bonded, but for a noble gas's. The energy that is simply called the well's is that of the lowest before the path's first hump, or where the faces are alike or, as here, a flat sheet buckles by under 0.3 Å, of any deeper one after its last, whose mirror image would come first. One within the opening is any between the first and last humps, and can lie outside the sheet. The contacts are the shortest, and the tightest for the atoms' covalent radii, and needn't be whole shells. An element's widening is the mean move, away from the gas and within the sheet's plane, of its atom that is nearest to the gas and any up to 0.3 Å further. A tilt is the angle of the line from its F to its H from the upward normal.", "empty_sheet": {"cell": "B56N56H10", "lattice_constant_A": 2.498, "faces_are_alike": false, "widest_straight_channel_radius_to_the_nuclei_A": 2.97, "buckling_A": 0.24, "cell_moment_muB": 0, "gap_between_the_cells_levels_at_Γ_eV": {"r²SCAN+rVV10": 5.06, "HSE06+D3(BJ)": 5.79}, "about": "This is the lowest form that was found from starts near the plain cut. One whose atoms have hopped to other sites could be lower.", "largest_move_as_the_opening_relaxed_A": 0.46}, "free_gas": {"bonds_A": ["F–H 0.928"], "moment_muB": 0}, "outcome": "In r²SCAN+rVV10 the top lies under the free gas, so it's a barrier only to a molecule that has settled in a well.", "energies": {"well_over_the_free_gas_eV": {"r²SCAN+rVV10": -0.299, "HSE06+D3(BJ)": -0.25, "rev-vdW-DF2": -0.295, "RPBE+D3(0)": -0.314}, "well_before_the_top_over_the_free_gas_eV": {"r²SCAN+rVV10": -0.259, "HSE06+D3(BJ)": -0.214, "rev-vdW-DF2": -0.238, "RPBE+D3(0)": -0.266}, "top_over_the_well_eV": {"r²SCAN+rVV10": 0.093, "HSE06+D3(BJ)": 0.12, "rev-vdW-DF2": 0.102, "RPBE+D3(0)": 0.058}}, "the_gas's_vibrations_per_cm": {"about": "Harmonic, with the sheet held still, and negative where imaginary. Those under about 100 are within the noise.", "free": [4121], "at_the_top": [27, 56, 162, 307, 4000], "along_the_path": -83}, "what_zero_point_energy_would_add_to_the_top_eV": 0.028, "well_before_the_top": {"height_A": 0.06, "from_the_axis_A": 0.85, "tilt_degrees": 88, "own_bonds_A": ["F–H 0.936"], "closest_contacts_A": ["H to H 1.81", "F to H 2.30"], "bader_charge_e": -0.02, "largest_move_of_a_sheet_atom_A": 0.28, "cell_moment_muB": 0, "gap_between_the_cells_levels_at_Γ_eV": {"r²SCAN+rVV10": 4.91, "HSE06+D3(BJ)": 5.65}}, "well_after_the_top": {"height_A": -2.46, "from_the_axis_A": 3.43, "tilt_degrees": 18, "own_bonds_A": ["F–H 0.953"], "closest_contacts_A": ["H to N 1.79"], "bader_charge_e": -0.06, "largest_move_of_a_sheet_atom_A": 0.4, "cell_moment_muB": 0, "gap_between_the_cells_levels_at_Γ_eV": {"r²SCAN+rVV10": 5.05, "HSE06+D3(BJ)": 5.78}}, "path": {"about": "In r²SCAN+rVV10 on the quicker settings, with the smearing's entropy. Here energies count from the first image, in which the gas is already near the sheet, at about -0.05 eV from the free gas. The images include the saddles that were climbed. The others are only roughly relaxed, on springs, and can lie a few per cent over those. Of two humps that mirror each other only one was climbed.", "images_height_A": [3.62, 3.09, 2.56, 2.02, 1.56, 1.07, 0.57, 0.08, -0.17, -0.51, -0.5, -0.94, -1.31, -1.72, -2.11, -2.66, -3.19, -3.72], "images_eV": [0.0, -0.04, -0.09, -0.14, -0.17, -0.2, -0.21, -0.22, -0.22, -0.21, -0.18, -0.2, -0.24, -0.25, -0.27, -0.22, -0.1, -0.01], "images_tilt_degrees": [99, 101, 102, 102, 100, 98, 92, 88, 88, 93, 115, 86, 68, 52, 39, 38, 38, 42], "saddles": [{"height_A": -0.5, "eV": -0.18}], "other_paths_tops_eV": [-0.09]}, "structures": {"about": "Cartesian positions in Å, from r²SCAN+rVV10, of the guest and then of 30 of the sheet's atoms about its way.", "cell": [[19.986, 0.0, 0.0], [-9.993, 17.309, 0.0], [0.0, 0.0, 14.0]], "empty": ["B -3.12 4.69 -0.12", "N -1.87 4.02 -0.13", "B 1.87 -3.99 0.07", "B -0.62 4.70 -0.08", "N 0.62 4.01 -0.06", "B 4.39 0.38 0.07", "B 3.15 2.53 0.04", "N 4.39 1.81 0.06", "B 1.87 4.68 -0.01", "B -5.62 0.36 -0.08", "N -4.41 -0.39 -0.07", "N -5.62 1.81 -0.12", "B -3.12 -3.96 0.03", "N -1.86 -4.69 0.05", "B -4.38 -1.81 -0.02", "N -3.16 -2.55 0.01", "B -4.40 2.54 -0.15", "N -4.38 3.96 -0.14", "B -0.61 -3.99 0.06", "N 0.63 -4.70 0.06", "H -0.56 -2.80 0.08", "H -2.29 -2.05 0.00", "H -3.54 0.11 -0.08", "H -3.37 1.94 -0.19", "H -1.87 3.01 -0.14", "H 0.63 3.00 -0.07", "H 2.14 1.89 0.06", "H 3.33 -0.18 0.09", "H 3.55 -2.05 0.09", "H 1.82 -2.79 0.09"], "well_before_the_top": ["F -0.82 -0.28 0.07", "H -0.26 -1.04 0.09", "B -3.12 4.69 -0.16", "N -1.87 4.02 -0.23", "B 1.87 -3.99 0.19", "B -0.62 4.70 -0.22", "N 0.62 4.01 -0.25", "B 4.39 0.38 -0.11", "B 3.15 2.53 -0.19", "N 4.39 1.81 -0.14", "B 1.87 4.68 -0.20", "B -5.62 0.36 0.08", "N -4.41 -0.39 0.17", "N -5.62 1.81 0.01", "B -3.12 -3.96 0.21", "N -1.86 -4.69 0.21", "B -4.39 -1.81 0.19", "N -3.17 -2.54 0.24", "B -4.40 2.54 -0.05", "N -4.38 3.96 -0.10", "B -0.61 -4.01 0.25", "N 0.63 -4.71 0.20", "H -0.56 -2.81 0.32", "H -2.31 -2.02 0.27", "H -3.53 0.10 0.18", "H -3.36 1.94 -0.06", "H -1.87 3.01 -0.26", "H 0.62 3.01 -0.28", "H 2.14 1.89 -0.22", "H 3.33 -0.18 -0.13", "H 3.55 -2.04 0.05", "H 1.82 -2.80 0.23"], "well_after_the_top": ["F -2.56 -2.26 -2.53", "H -2.83 -2.38 -1.62", "B -3.12 4.69 -0.17", "N -1.87 4.02 -0.30", "B 1.87 -3.99 0.26", "B -0.62 4.71 -0.30", "N 0.62 4.02 -0.37", "B 4.39 0.38 -0.17", "B 3.15 2.53 -0.28", "N 4.39 1.81 -0.21", "B 1.87 4.69 -0.29", "B -5.62 0.36 0.13", "N -4.41 -0.39 0.21", "N -5.62 1.81 0.07", "B -3.12 -3.98 0.18", "N -1.86 -4.69 0.24", "B -4.39 -1.81 0.17", "N -3.16 -2.54 0.13", "B -4.40 2.54 -0.01", "N -4.38 3.96 -0.08", "B -0.61 -3.99 0.30", "N 0.63 -4.71 0.27", "H -0.57 -2.80 0.37", "H -2.29 -2.06 0.31", "H -3.54 0.12 0.21", "H -3.36 1.94 -0.01", "H -1.87 3.02 -0.34", "H 0.63 3.01 -0.42", "H 2.14 1.89 -0.34", "H 3.33 -0.18 -0.21", "H 3.55 -2.05 0.07", "H 1.82 -2.80 0.33"]}, "run_times": ["r²SCAN+rVV10 relaxations of the perfect sheet's unit in VASP, at eight lattice constants (2 atoms): 412 s on 8 vCPUs (AMD EPYC).", "starting structures, relaxed by the learned potential PET-MAD-S 1.6, 2 runs (122 atoms): 122 to 554 s each on 4 vCPUs (AMD EPYC).", "r²SCAN+rVV10 relaxation in VASP, with any trials of other spin states, 10 runs (122 to 124 atoms): 699 to 11,182 s each on 16 vCPUs (AMD EPYC, Intel Xeon).", "r²SCAN+rVV10 relaxation in VASP, with any trials of other spin states (2 atoms): 159 s on 8 vCPUs (Intel Xeon).", "a search for resting places and paths, by the learned potential PET-MAD-S 1.6 (124 atoms): 1,433 s on 8 vCPUs (AMD EPYC).", "r²SCAN+rVV10 relaxation of one image across its path, in VASP, 38 runs (124 atoms): 534 to 1,932 s each on 16 vCPUs (AMD EPYC, Intel Xeon).", "r²SCAN+rVV10 search for a saddle in VASP, with the guest's vibrations and any trials of other spin states there, 2 runs (124 atoms): 3,041 to 6,243 s each on 16 vCPUs (AMD EPYC).", "single points in VASP, with any trials of other spin states, by r²SCAN+rVV10, rev-vdW-DF2, RPBE+D3(0), 4 runs (122 to 124 atoms): 1,436 to 2,103 s each on 16 vCPUs (AMD EPYC).", "single points in VASP, with any trials of other spin states, by r²SCAN+rVV10, HSE06+D3(BJ), 4 runs (122 to 124 atoms): 1,467 to 1,648 s each on 32 vCPUs (AMD EPYC, Intel Xeon).", "single points in VASP, with any trials of other spin states, by r²SCAN+rVV10 (122 atoms): 581 s on 16 vCPUs (AMD EPYC).", "the guest's vibrations by finite differences, in r²SCAN+rVV10, in VASP (2 atoms): 469 s on 8 vCPUs (AMD EPYC).", "single points in VASP, with any trials of other spin states, by r²SCAN+rVV10, rev-vdW-DF2, RPBE+D3(0) (2 atoms): 236 s on 8 vCPUs (AMD EPYC).", "single points in VASP, with any trials of other spin states, by r²SCAN+rVV10, HSE06+D3(BJ) (2 atoms): 179 s on 8 vCPUs (AMD EPYC).", "single points in VASP, with any trials of other spin states, by r²SCAN+rVV10 (2 atoms): 62 s on 8 vCPUs (AMD EPYC)."]}